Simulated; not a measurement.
{"formula": "Sc5Co2PdIn2", "space_group": "P4/mbm", "property": "magnetocrystalline anisotropy and orbital moments", "method": {"name": "r²SCAN with spin–orbit coupling, in the projected form, by second variation, summed by tetrahedra, without the spins' canting", "program": "dft", "known_error": "On 20 ferromagnetic metals in our tests, given their measured structures and orders, it had the measured easy direction for 16 and the anisotropy constant within a factor of two for 10, but another order can reverse its sign. r²SCAN has no unique form for spins that can tilt. On 60 random magnets with small cells, in the DFT code but with smearing, older PAW data and coarser k-meshes, the spin–orbit part in its multicollinear form, which we trust less, differed from the projected form's by a median of 21%, and had the other sign for 6."}, "notes": ["The anisotropy is for 0 K, and includes the dipolar energy. We haven't tested the orbital moments against measurements.", "An element's sites are numbered as they come in the structure.", "The remaining notes are on the crystal's structure and ground state.", "r²SCAN puts the magnetic metals Cr, Fe and Co too low in energy beside many of their compounds, so one that has been made can seem unstable, most of all where that element is among its competing phases.", "r²SCAN can give a metal moments that are too large, or that the real one lacks, and can choose the wrong order."], "caution": "The crystal's structure or ground state is in some doubt; see the notes after the results.", "structure": {"cell": {"a": 10.863, "c": 3.247}, "sites": [["Sc", "2c", 0, 0.5, 0.5], ["Sc", "8j", 0.071, 0.2027, 0.5], ["Co", "4g", 0.3676, 0.8676, 0], ["Pd", "2a", 0, 0, 0], ["In", "4g", 0.1738, 0.6738, 0]], "relaxed_in": "r²SCAN", "starting_structure": "a calculated one from the Alexandria database"}, "values": {"anisotropy_constant_MJ_per_m3": 0.33, "anisotropy_energy_meV_per_magnetic_atom": 0.2, "easy_axis": "c", "direction_is_clear_of_the_k_point_error": true, "orbital_moments_μB": {"spins along c": {"Sc1": -0.003, "Sc2": -0.003, "Co": 0.029}, "spins along a": {"Sc1": -0.003, "Sc2": -0.003, "Co": 0.034}}}, "ground_state": {"method": "r²SCAN", "program": "dft", "energy_above_hull_meV_per_atom": 114, "magnetic_order": "antiferromagnetic", "kind_of_order_is_decided_in_this_method": false}, "notes_on_the_results": {"notes": ["In the calculated order, spins are parallel out to 5.21 Å, and opposed in all of the Co–Co pairs at 6.00 Å and in none at 6.49 Å. The real crystal's pattern can be another.", "Spin–orbit coupling is added to the collinear state by second variation. In r²SCAN the spin moments within atomic spheres are Sc1 ±0.12, Sc2 ±0.12, Co ±0.77 μB.", "The easy axis is c. Spins at right angles to it, along a, cost 0.199 meV per magnetic atom more, so K = 0.333 MJ/m³, to within about 0.106 from the k-points and how they are summed.", "In meV per magnetic atom, the energy along a less that along c is made of +0.071 from spin–orbit coupling in second variation with smearing, +0.127 from removing the smearing and +0.001 from the dipolar fields between the atoms (without a sample's shape). Half the change in each element's spin–orbit energy is Sc −0.006, Co +0.033, Pd +0.043, In −0.002. That splits what two elements cause together equally between them, and would add up to the first part if second order were exact. The shares leave out what removing the smearing adds, so they are at best a rough guide to which element causes the anisotropy.", "Orbital moments are means over a site's atoms, projected on orthogonalised (Löwdin) atomic orbitals, in second variation, and positive where parallel to the atom's spin.", "The dipolar part is summed over the spin density of the run without spin–orbit coupling. It leaves out each atom's field on itself, taking an atom to be all the points that lie nearest to it. With touching spheres as the atoms, it would be +0.000 meV per magnetic atom, in place of +0.001.", "In its projected form, r²SCAN sees the spin density only along the direction that is being tested, so a tilt of the spins away from that direction has no exchange field. Symmetry lets the spins cant when they lie along some of these directions. The projected form leaves out the energy of that canting, which can exceed the whole anisotropy, and reverse its sign.", "The finest k-mesh has 2,916 points. The directions' energies are summed on it by tetrahedra, which have no smearing but converge more slowly with the k-mesh. The density, the spin and orbital moments and the elements' shares have a Gaussian smearing of 0.1 eV. The PAW data and the cutoff, of 561 eV, are the defaults of the DFT code.", "The remaining notes are on the crystal's structure and ground state.", "The magnetic order is undecided, since the lowest states are too close to rank with confidence."]}, "run_times": {"this_property": ["r²SCAN single point (20 atoms, 108 k-points, spin-polarised): 58 s on 8 vCPUs (Intel Xeon).", "NumPy and SciPy, dipolar sum over the spin density: 16 s on 8 vCPUs (Intel Xeon).", "r²SCAN single point with force-theorem magnetic anisotropy, continued from the converged state, 2 runs (20 atoms, 108 k-points, spin-polarised): 7.7 min (864-point k-mesh for the non-self-consistent bands) and 15 min (2,916-point k-mesh for the non-self-consistent bands) on 8 vCPUs (Intel Xeon).", "Together these used 3.2 vCPU-hours."]}}